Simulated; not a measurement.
{"formula": "BaPb2F6", "space_group": "C2/m", "property": "refractive index and optical absorption", "method": {"name": "r²SCAN with spin–orbit coupling, by independent particles, with the shift that would give HSE06's gap without the coupling, and without excitons, local fields or phonons", "program": "dft", "known_error": "In our tests it missed 15 measured gaps of compounds of Tl, Pb or Bi by 0.4 eV on average, mostly too low, and eight refractive indices were 4% too high."}, "notes": ["Each transition is smeared by 0.1 eV, which limits how well an onset is placed.", "In our tests on five halides of Tl or Pb, HSE06's gap with the coupling was 0.4 to 1.0 eV narrower than the measured one.", "The remaining notes are on the crystal's structure and ground state.", "Without spin–orbit coupling, the gap in r²SCAN of a halide of Tl or Pb is typically about 10% too narrow.", "With spin–orbit coupling a gap in r²SCAN is usually too narrow, so it needn't be nearer the real one than the gap without."], "structure": {"cell": {"a": 12.828, "b": 4.463, "c": 8.21, "beta": 121.99}, "sites": [["Ba", "2a", 0, 0, 0], ["Pb", "4i", 0.1788, 0, 0.6232], ["F", "4i", 0.0226, 0, 0.7023], ["F", "4i", 0.2381, 0, 0.3665], ["F", "4i", 0.3659, 0, 0.9166]], "relaxed_in": "r²SCAN", "starting_structure": "a calculated one from the Alexandria database"}, "values": {"refractive_index_at_long_wavelengths": 1.63, "electronic_permittivity": 2.65, "refractive_index_at_589_nm": 1.66, "refractive_index_at_589_nm_by_polarisation": {"at 6° from c": 1.64, "along b": 1.66, "nearly perpendicular to the bc plane": 1.67}, "birefringence_at_long_wavelengths": 0.027, "birefringence_at_589_nm": 0.029, "abbe_number": 31, "onset_of_direct_absorption_at_1_per_μm_eV": 4.92, "onset_above_band_gap_eV": 0.11, "onset_of_direct_absorption_at_10_per_μm_eV": 5.18, "direct_absorption_at_589_nm_per_μm": 0, "efficiency_of_an_ideal_solar_cell_0.5_μm_thick_by_direct_absorption_percent": 0.0}, "ground_state": {"method": "r²SCAN", "program": "dft", "energy_above_hull_meV_per_atom": 101, "magnetic_order": "none"}, "notes_on_the_results": {"notes": ["Every transition is moved up by 0.83 eV, which without the coupling would make the least direct gap 5.17 eV, as in HSE06. The coupling narrows r²SCAN's least direct gap by 0.33 eV, to 4.01 eV, which the shift makes 4.84 eV. It narrows r²SCAN's band gap by 0.33 eV, and the same change turns the 5.14 eV in HSE06 into 4.81 eV.", "Some polarisation reaches 1 per μm at 4.87 eV, and at 5.12 eV all of them do, a spread of 0.25 eV. The first polarisation lies along b and the last at 61° from c, 90° apart.", "Up to 12 eV, the mean ε₂, smoothed by 0.1 eV, has 5 peaks, of which the lowest in energy and the most prominent are 2.1 at 5.4 eV, 2.2 at 6.1 eV, 3.2 at 7.4 eV and 2.5 at 9.0 eV.", "Without the coupling, by the same functional and shift, absorption would reach 1 per μm at 5.40 eV, which is 0.26 eV above its band gap of 5.14 eV; the spread between polarisations would be 0.69 eV; the index at 589 nm would be 1.63; the Abbe number would be 35.8; a film's efficiency would be 0.0%."]}, "run_times": {"this_property": ["r²SCAN single point, 2 runs (9 atoms): 4 s (45 k-points) and 9 s (200 k-points) on 4 vCPUs (Intel Xeon).", "HSE06 single point with band energies (9 atoms, 36 k-points, bands at 5 k-points): 16 s on 16 vCPUs (Intel Xeon).", "r²SCAN+SOC single point with band energies (9 atoms, 45 k-points, with a search for the band edges over many further k-points): 10 s on 16 vCPUs (AMD EPYC).", "r²SCAN+SOC single point with independent-particle optics (9 atoms, 108 k-points, 2,916-point k-mesh for the optics, 166 bands): 11 min on 16 vCPUs (Intel Xeon).", "r²SCAN single point with independent-particle optics (9 atoms, 108 k-points, 2,916-point k-mesh for the optics, 83 bands): 53 s on 16 vCPUs (Intel Xeon).", "r²SCAN single point with independent-particle optics (9 atoms, 108 k-points, 83 bands, k·p interpolation between the k-points): 44 s on 4 vCPUs (Intel Xeon).", "Together these used 3.2 vCPU-hours."]}}